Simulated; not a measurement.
{"formula": "ScNi5P", "space_group": "P4/mmm", "property": "orbital make-up of the electronic states", "method": {"name": "r²SCAN, with Löwdin's projections of the states", "program": "our DFT code", "known_error": "In our tests on 61 crystals, our DFT code and VASP agreed within 0.05 eV on a centre and 1 point on a share nine times in ten, but another choice of orbitals often changes a share by 10 to 60% of itself, and typically moves a centre by 0.1 eV, or by 0.3 for an early metal's d and 0.7 for a metal's p."}, "notes": ["Our DFT code projects the states on free atoms' orbitals, made orthogonal by Löwdin's method, and our own script averages over energy, so counts and shares are approximate.", "A shell's centre is the mean energy of the middle 80% of its filled states, over all its element's atoms, and its marks are the means around their 10% and 90% points. Its count includes its share of the bonds, so a formally empty shell has one too.", "Energies are from the Fermi level, and states are counted down to −12 eV, or −17 for Sc 3d and P 3p. A shell may have gaps between its marks, so its centre is a mean and needn't be a level. Weight in a distant band can pull a mark far out, and the centre too.", "Densities of states are of both spins, and are converged to about 5%, except beside narrow peaks and in dips. Those at the Fermi level are averaged over about 0.1 eV, so beside a steep edge they take in its tail.", "The rest of the states lies in shells that aren't named, such as most elements' outer s, or in no orbital, as between the atoms. Most metals' empty p shells aren't projected on, so their neighbours' counts and shares take in part of that weight.", "The d shell of Sc is wide enough to take in part of the neighbours' states, so its weight in the filled states and at the Fermi level can be too high."], "values": {"filled_shells": {"Sc 3d": {"electrons_per_atom": 2.0, "centre_eV": -2.77, "lower_mark_eV": -4.4, "upper_mark_eV": -1.2}, "Ni 3d": {"electrons_per_atom": 8.9, "centre_eV": -2.29, "lower_mark_eV": -3.9, "upper_mark_eV": -1.1}, "P 3p": {"electrons_per_atom": 3.8, "centre_eV": -5.88, "lower_mark_eV": -7.4, "upper_mark_eV": -2.2}}, "states_at_the_fermi_level_per_eV_per_atom": 0.29, "mean_states_per_eV_per_atom_in_ranges_from_the_fermi_level": {"−1.5 to 0 eV": 1.1, "−0.3 to 0 eV": 0.19, "0 to 0.3 eV": 0.4, "0 to 1.5 eV": 0.47}, "shares_at_the_fermi_level_percent": {"Ni 3d": 67, "P 3p": 13, "Sc 3d": 4, "the rest": 16}, "states_at_the_fermi_level_per_eV_per_atom_of_its_element": {"Sc 3d": 0.074, "Ni 3d": 0.27, "P 3p": 0.26}}, "structure": {"cell": {"a": 3.637, "c": 6.374}, "sites": [["Sc", "1a", 0, 0, 0], ["Ni", "1c", 0.5, 0.5, 0], ["Ni", "4i", 0, 0.5, 0.2978], ["P", "1d", 0.5, 0.5, 0.5]], "relaxed_in": "r²SCAN", "starting_structure": "a calculated one from the Alexandria database"}, "ground_state": {"method": "r²SCAN", "program": "our DFT code", "energy_above_hull_meV_per_atom": 65, "magnetic_order": "none"}, "notes_on_the_results": {"notes": ["Within 1.5 eV of the Fermi level the density of states, per eV and atom and averaged over about 0.1 eV, is highest (3.21) at −1.40 eV. It stays above half of that from −2.63 to −1.18 eV, which reaches beyond those 1.5 eV. Within 1.5 eV of the Fermi level it is lowest (0.17) at −0.25 eV."]}, "run_times": {"this_property": ["Our DFT code, r²SCAN single point with density of states (7 atoms, 600 k-points, 3,564-point k-mesh for the density of states): 37 s on 4 vCPUs (AMD EPYC)."]}}